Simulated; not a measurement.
{"formula": "C6H8BrN", "space_group": "Pnma", "property": "effective masses", "method": {"name": "r²SCAN+rVV10 without spin–orbit coupling or phonons, as the bare bands' conductivity masses, averaged over each edge's carriers at 300 K", "program": "The DFT code and BoltzTraP2 26.3.1"}, "notes": ["A carrier's mass is the harmonic mean over directions.", "The distance to the next band is the least at one k-point, among the states within 0.1 eV of the edge.", "A density-of-states mass gives the effective density of states at 300 K, and can lie under the conductivity mass where a band isn't parabolic.", "Spin–orbit coupling splits a degenerate valence top, and can make the holes' density-of-states mass lighter.", "Values are capped at 50 mₑ. A heavier mass is only rough, and the interpolation's noise can make it far too light.", "Coordinates of k are in the reciprocal axes of the conventional cell.", "The remaining notes are on the crystal's structure and ground state.", "In a crystal of molecules, the gap in r²SCAN+rVV10 was typically 35 to 45% narrower than by G₀W₀ in our tests."], "caution": "Some of these results are doubtful; see the notes after them.", "structure": {"cell": {"a": 12.748, "b": 6.211, "c": 8.278}, "sites": [["C", "4c", 0.0213, 0.25, 0.0124], ["C", "4c", 0.0737, 0.25, 0.7356], ["C", "4c", 0.1002, 0.25, 0.8989], ["C", "4c", 0.3933, 0.25, 0.6925], ["C", "4c", 0.4358, 0.25, 0.986], ["C", "4c", 0.469, 0.25, 0.8133], ["H", "4c", 0.0358, 0.25, 0.1414], ["H", "4c", 0.1344, 0.25, 0.6434], ["H", "4c", 0.1808, 0.25, 0.94], ["H", "4c", 0.3101, 0.25, 0.7168], ["H", "4c", 0.3599, 0.25, 0.4514], ["H", "4c", 0.5038, 0.25, 0.066], ["H", "8d", 0.1129, 0.6091, 0.5113], ["N", "4c", 0.4211, 0.25, 0.537], ["Br", "4c", 0.222, 0.25, 0.3115]], "relaxed_in": "r²SCAN+rVV10", "starting_structure": "a measured one from the Crystallography Open Database"}, "values": {"electron_mass_mₑ": 8.0, "electron_masses_by_direction_mₑ": {"along c": 3.6, "along b": 12, "along a": "over 50"}, "electron_density_of_states_mass_mₑ": 12, "effective_density_of_conduction_states_at_300_K_per_cm3": 1e+21, "conduction_bottom_at": "near k = (0, 0, 0.42)", "distance_to_the_next_conduction_band_eV": 0.0, "hole_mass_mₑ": 35, "hole_masses_by_direction_mₑ": {"along a": 24, "along b": 34, "along c": "over 50"}, "hole_density_of_states_mass_mₑ": 30, "effective_density_of_valence_states_at_300_K_per_cm3": 4.1e+21, "valence_top_at": "near k = (0, 0, 0.42)", "distance_to_the_next_valence_band_eV": 0.0}, "ground_state": {"method": "r²SCAN+rVV10", "program": "dft", "energy_above_hull_meV_per_atom": 161, "magnetic_order": "none"}, "notes_on_the_results": {"notes": ["Electrons, whose edge lies at a point near k = (0, 0, 0.42): 3.59 mₑ along c, 12.0 along b and 72 along a, with a harmonic mean of 7.99. Their density-of-states mass, with all bands and valleys, is 12.0 mₑ. At the edge's own wavevector, the next band lies 0.02 eV higher. Among the states within 0.1 eV of the edge, that vertical distance falls to zero.", "Holes, whose edge lies at a point near k = (0, 0, 0.42): 24.0 mₑ along a, 33.9 along b and 65 along c, with a harmonic mean of 34.6. Their density-of-states mass, with all bands and valleys, is 30.1 mₑ. Two bands meet at the edge, to within 5 meV.", "With spin–orbit coupling the valence top is at Γ, so the holes' masses may differ from these.", "The remaining notes are on the crystal's structure and ground state.", "Its volume ends 7% smaller than in the measured structure from which it began. The calculation leaves out thermal and zero-point expansion."], "on_the_method": {"known_error": "We have no test on crystals of molecules or on bands as narrow as its electrons' and holes', whose masses depend strongly on the functional, and whose real carriers often hop as small polarons."}}, "run_times": {"this_property": ["r²SCAN+rVV10 single point with band energies, 7 runs (64 atoms, 18 k-points): from 11 s (bands at 24 k-points) to 98 s (bands at 320 k-points) on 16 vCPUs (Intel Xeon), summing to 5.0 min.", "BoltzTraP2, band interpolation and Boltzmann transport (64 atoms, 16 bands, 301 irreducible k-points): 9 s on 4 vCPUs (Intel Xeon).", "Together these used 81 vCPU-minutes."]}}